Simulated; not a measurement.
{"material": "amorphous Hf₉₀La₁₀ oxide", "family": "amorphous high-κ oxides", "design": {"base": "Hf", "second": "La", "second_percent": 10, "third": null, "third_percent": 0, "fourth": null, "fourth_percent": 0, "nitrogen": 0}, "nominal_atomic_percent": {"Hf": 30.51, "La": 3.39, "O": 66.1}, "method": "One cell of this glass, which learned potentials quenched from the melt and DFT then relaxed. One cell's values scatter about the glass's. Springs kept the hot anions from pairing. So fast a quench leaves more disorder than a real glass has, and the composition may really crystallise or unmix. VASP then calculated the cells in r²SCAN+rVV10 at one k-point, without spin. A cell counts as relaxed if no force is over 0.15 eV/Å. A learned potential proposes how the ions follow a strain or a field, and directions in which it slides are pinned. That can leave one cell's modulus a fifth too high. The moduli are Voigt's averages, an upper bound. Neighbours are counted within 1.32 times the cation's usual distance to its three nearest anions, and their means are over the cations. The mean bond length averages each kind of bond's median. The formation energy is from the elements' crystals and molecules, whose runs had their own cutoff and k-meshes, with no correction. The electrons' responses are plain r²SCAN's. The spectrum is of independent electrons on a finer mesh, with the empty bands raised by HSE06's shift. Tauc's line is fitted where α is 30,000 to 200,000 per cm, and no gap is given where it ends well below the cells' lowest transitions. The index is at 633 nm, from ε∞ in a finite field, with that spectrum's dispersion.", "check_against_measurements": {"summary": "Against measurements on dense films and bulk glasses of oxides and oxynitrides, this method's mean error, and its root-mean-square error in a change, were: density 1% low and 5% (45 cases); Young's modulus 18% low and 21% (29 cases); index 1% high and 3% (34 cases); dielectric constant κ 3% low and 37% (76 cases); Tauc gap 13% low and 23% (31 cases, and 1 with no value). Over amorphous materials of all sorts, they were 1% high and 2% for 50 bond lengths, and 1% high and 13% for 53 coordination numbers. No formation energy or thermal conductivity was compared.", "properties": {"density": {"bar": "met", "least_change_taken_as_resolved": "12%"}, "Young's modulus": {"bar": "missed, with an error in a change of 21% (23% among films), against a bar of 11% and 64% for predicting no change", "least_change_taken_as_resolved": "26%"}, "refractive index": {"bar": "missed, with an error in a change of 4.1% among films, against a bar of 3.5% and 19% for predicting no change", "least_change_taken_as_resolved": "7%"}, "dielectric constant κ": {"bar": "missed, with an error in a change of 37% (45% among films), against a bar of 15% and 90% for predicting no change", "least_change_taken_as_resolved": "57%"}, "Tauc gap": {"bar": "missed, with an error in a change of 23%, against a bar of 9% and 39% for predicting no change", "least_change_taken_as_resolved": "26%"}, "mean bond length": {"bar": "missed, with an error in a change of 2.7% among films, against a bar of 2% and 22% for predicting no change", "least_change_taken_as_resolved": "4%"}, "mean coordination number": {"bar": "missed, with an error in a change of 13% (15% among films), against a bar of 10% and 69% for predicting no change", "least_change_taken_as_resolved": "17%"}}}, "atoms_in_the_cell": {"Hf": 30, "La": 4, "O": 66}, "density_g_per_cm3": 8.967, "youngs_modulus_gpa": 147.367, "mean_coordination": 6.559, "mean_bond_length_angstrom": 2.16, "formation_energy_ev_per_atom": -3.745, "static_dielectric_constant": 19.019, "refractive_index": 2.081, "tauc_gap_ev": 5.518, "bulk_modulus_gpa": 139.286, "shear_modulus_gpa": 55.666, "electronic_dielectric_constant": 4.207, "hse06_gap_between_levels_at_gamma_ev": 5.476, "failures": [], "structure_from_the_learned_potential": {"cubic_cell_side_angstrom": 10.94, "positions_angstrom": {"Hf": [[2.725, 3.649, 5.235], [3.9, 6.389, 10.65], [4.568, 4.618, 2.538], [6.435, 7.387, 4.207], [1.135, 10.118, 4.494], [6.61, 1.32, 2.476], [9.728, 5.368, 7.686], [0.428, 10.771, 0.789], [10.425, 2.273, 2.733], [8.984, 5.76, 1.985], [1.709, 0.291, 8.143], [3.435, 8.501, 7.509], [6.81, 0.051, 9.792], [7.965, 8.742, 0.845], [10.726, 5.055, 4.775], [1.788, 3.415, 8.37], [3.345, 9.683, 10.686], [0.435, 7.821, 10.041], [4.28, 2.272, 10.229], [4.506, 9.093, 2.587], [9.744, 2.908, 10.407], [5.031, 5.214, 6.966], [0.257, 7.982, 2.218], [7.577, 2.286, 7.893], [2.975, 7.143, 4.658], [3.223, 1.219, 2.642], [0.042, 2.0, 6.166], [1.307, 4.881, 0.368], [10.843, 8.457, 6.834], [7.258, 8.132, 7.38]], "La": [[7.352, 3.698, 4.716], [5.123, 10.82, 5.723], [8.71, 10.673, 5.068], [7.016, 5.102, 10.0]], "O": [[3.241, 3.166, 3.286], [4.956, 5.8, 8.96], [4.564, 8.666, 4.561], [5.403, 8.88, 7.372], [7.489, 5.912, 3.346], [0.462, 10.802, 6.542], [2.051, 8.355, 3.31], [6.47, 8.605, 2.441], [3.007, 1.803, 8.756], [5.123, 0.057, 3.078], [1.94, 6.407, 9.987], [1.28, 9.035, 8.454], [8.57, 1.464, 2.952], [1.936, 5.432, 4.73], [6.174, 3.307, 2.694], [0.14, 3.553, 1.199], [4.664, 4.389, 4.998], [2.845, 3.858, 10.221], [10.428, 8.987, 4.89], [1.948, 8.577, 5.877], [3.704, 6.789, 6.506], [10.749, 6.245, 3.176], [0.169, 9.976, 2.606], [6.633, 0.514, 7.736], [10.763, 0.888, 4.383], [4.531, 1.971, 1.236], [2.865, 5.489, 1.477], [8.646, 4.164, 0.562], [7.308, 9.088, 9.715], [6.367, 6.536, 6.05], [6.684, 1.264, 4.619], [7.835, 6.777, 0.504], [1.777, 0.028, 10.205], [3.697, 8.168, 9.426], [3.348, 10.492, 7.288], [10.057, 1.297, 0.719], [0.337, 1.848, 8.38], [6.429, 3.714, 7.041], [0.642, 3.185, 4.445], [8.983, 9.166, 7.19], [9.152, 7.978, 2.316], [7.179, 8.915, 5.319], [5.244, 5.156, 0.7], [10.825, 6.491, 0.664], [1.517, 8.747, 0.589], [8.766, 3.825, 8.735], [7.935, 6.386, 8.144], [7.152, 10.856, 0.906], [8.389, 1.418, 9.598], [0.238, 4.26, 9.567], [4.753, 0.125, 10.124], [2.862, 0.267, 4.393], [10.374, 7.122, 8.527], [10.0, 9.211, 0.118], [9.435, 4.058, 3.311], [3.225, 10.369, 1.606], [4.286, 8.093, 0.826], [10.743, 6.582, 6.167], [3.212, 4.274, 7.195], [8.926, 1.891, 6.395], [6.051, 2.662, 9.566], [9.01, 4.796, 5.888], [2.078, 2.083, 6.432], [4.606, 6.52, 3.387], [1.328, 1.292, 2.044], [0.348, 4.05, 6.87]]}}, "structure_relaxed_by_dft": {"cubic_cell_side_angstrom": 10.886, "positions_angstrom": {"Hf": [[2.706, 3.606, 5.208], [3.873, 6.332, 10.574], [4.548, 4.605, 2.54], [6.398, 7.365, 4.182], [1.132, 10.087, 4.467], [6.558, 1.307, 2.461], [9.693, 5.354, 7.653], [0.449, 10.713, 0.791], [10.368, 2.246, 2.704], [8.937, 5.717, 1.971], [1.698, 0.315, 8.104], [3.402, 8.457, 7.473], [6.781, 0.041, 9.728], [7.893, 8.689, 0.855], [10.686, 5.025, 4.755], [1.785, 3.43, 8.334], [3.343, 9.632, 10.619], [0.403, 7.803, 9.999], [4.279, 2.288, 10.182], [4.405, 9.013, 2.588], [9.731, 2.866, 10.314], [5.016, 5.191, 6.924], [0.242, 7.955, 2.223], [7.549, 2.266, 7.84], [2.953, 7.104, 4.654], [3.22, 1.207, 2.633], [0.03, 1.988, 6.137], [1.287, 4.887, 0.378], [10.795, 8.427, 6.804], [7.223, 8.104, 7.371]], "La": [[7.316, 3.684, 4.689], [5.105, 10.742, 5.703], [8.665, 10.62, 5.019], [6.996, 5.053, 9.957]], "O": [[3.233, 3.142, 3.267], [4.95, 5.756, 8.902], [4.531, 8.612, 4.583], [5.362, 8.823, 7.349], [7.429, 5.867, 3.323], [0.437, 10.749, 6.511], [2.086, 8.333, 3.272], [6.405, 8.558, 2.428], [2.978, 1.82, 8.751], [5.074, 0.028, 3.042], [1.909, 6.398, 9.946], [1.274, 9.001, 8.418], [8.528, 1.421, 2.931], [1.936, 5.388, 4.69], [6.156, 3.289, 2.66], [0.163, 3.504, 1.169], [4.652, 4.372, 4.943], [2.868, 3.911, 10.159], [10.394, 8.92, 4.843], [1.94, 8.551, 5.845], [3.654, 6.732, 6.496], [10.693, 6.221, 3.167], [0.151, 9.939, 2.606], [6.625, 0.482, 7.666], [10.718, 0.881, 4.36], [4.532, 1.957, 1.23], [2.845, 5.447, 1.497], [8.627, 4.117, 0.551], [7.254, 9.011, 9.631], [6.329, 6.513, 6.023], [6.623, 1.275, 4.576], [7.792, 6.726, 0.505], [1.782, 0.036, 10.152], [3.682, 8.106, 9.377], [3.337, 10.453, 7.288], [10.008, 1.275, 0.709], [0.303, 1.866, 8.377], [6.387, 3.681, 7.002], [0.654, 3.152, 4.425], [8.943, 9.138, 7.148], [9.082, 7.95, 2.32], [7.126, 8.898, 5.306], [5.22, 5.119, 0.692], [10.744, 6.461, 0.672], [1.499, 8.711, 0.592], [8.736, 3.789, 8.676], [7.901, 6.345, 8.105], [7.111, 10.775, 0.886], [8.364, 1.384, 9.536], [0.237, 4.288, 9.505], [4.735, 0.14, 10.068], [2.857, 0.295, 4.4], [10.307, 7.111, 8.478], [9.941, 9.157, 0.135], [9.404, 4.027, 3.288], [3.17, 10.32, 1.588], [4.249, 8.038, 0.821], [10.735, 6.547, 6.148], [3.204, 4.245, 7.14], [8.874, 1.902, 6.319], [6.058, 2.632, 9.515], [8.973, 4.802, 5.854], [2.062, 2.055, 6.448], [4.573, 6.518, 3.37], [1.325, 1.284, 2.045], [0.363, 4.032, 6.817]]}}, "run_times": ["melt and quench on the learned potential PET-MAD-S 1.6, 3 runs (100 atoms): 3,372 to 4,160 s each on 4 vCPUs (Intel Xeon).", "r²SCAN+rVV10 relaxation in VASP, 6 runs (98 to 103 atoms): 392 to 851 s each on 16 vCPUs (AMD EPYC, Intel Xeon).", "r²SCAN response to a field in VASP, 4 runs (98 to 100 atoms): 1,758 to 3,308 s each on 16 vCPUs (AMD EPYC).", "r²SCAN+rVV10 force constants in VASP, 4 runs (98 to 100 atoms): 791 to 1,773 s each on 16 vCPUs (AMD EPYC, Intel Xeon).", "r²SCAN+rVV10 elastic constants in VASP, 6 runs (98 to 103 atoms): 1,070 to 2,668 s each on 16 vCPUs (AMD EPYC, Intel Xeon).", "HSE06 levels in VASP, 4 runs (98 to 100 atoms): 234 to 376 s each on 16 vCPUs (AMD EPYC, Intel Xeon).", "r²SCAN optical spectrum in VASP, 4 runs (98 to 100 atoms): 678 to 1,251 s each on 16 vCPUs (AMD EPYC, Intel Xeon).", "melt and quench on the learned potential PET-MAD-S 1.6 (with VASP's single points, to correct its pressure), 3 runs (98 to 103 atoms): 6,400 to 6,987 s each on 4 vCPUs (AMD EPYC)."]}